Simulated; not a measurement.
{"formula": "Rb2LaUTe4", "space_group": "P2/m", "property": "effective masses", "method": {"name": "r²SCAN+rVV10 without spin–orbit coupling or phonons, as the bare bands' conductivity masses, averaged over each edge's carriers at 300 K", "program": "The DFT code and BoltzTraP2 26.3.1", "known_error": "We have no test on magnets or on bands as narrow as its holes', whose masses depend strongly on the functional, and whose real carriers often hop as small polarons."}, "notes": ["A carrier's mass is the harmonic mean over directions.", "The distance to the next band is the least at one k-point, among the states within 0.1 eV of the edge.", "A density-of-states mass is that of one band with both spins which would hold as many carriers.", "The moments are held in their order, which a real crystal may have lost at 300 K. Another order, even of nearly the same energy, can halve or double a heavy mass.", "Values are capped at 50 mₑ. A heavier mass is only rough, and the interpolation's noise can make it far too light.", "In reality an actinide's 5f bands are much changed by spin–orbit coupling and by correlation, which are left out, so the figures for any edge that is made of them are only a rough guide.", "Coordinates of k are in the reciprocal axes of the conventional cell.", "The remaining notes are on the crystal's structure and ground state.", "A partly filled 5f shell has several states in r²SCAN, and a calculation can end in one that is up to 0.1 eV per atom above the lowest, with another gap and another ranking of the magnetic orders.", "The ground state's moments on uranium are the spins alone, without the orbital moments that spin–orbit coupling brings. The real moments on uranium, and their order, may be quite different, or they may vanish.", "The ground state's two gaps alone don't show whether spin–orbit coupling has inverted the bands.", "With spin–orbit coupling a gap in r²SCAN+rVV10 is usually too narrow, unless the bands are inverted, so it needn't be nearer the real one than the gap without.", "r²SCAN+rVV10 can choose the wrong magnetic order, or give one to a crystal that really has none."], "caution": "Some of these results are doubtful; see the notes after them.", "values": {"electron_mass_mₑ": 0.54, "electron_masses_by_direction_mₑ": {"along b": 0.46, "at 8° from a": 0.48, "at 8° from the normal to the ab plane": 0.77}, "electron_density_of_states_mass_mₑ": 0.5, "effective_density_of_conduction_states_at_300_K_per_cm3": 8.8e+18, "conduction_bottom_at": "zone-boundary point k = (0.5, 0.5, −0.5)", "distance_to_the_next_conduction_band_of_its_spin_eV": 0.02, "distance_to_the_conduction_bottom_of_the_other_spin_eV": 0.21, "hole_mass_mₑ": 4.6, "hole_masses_by_direction_mₑ": {"along b": 1.9, "at 4° from a": 8.0, "at 4° from the normal to the ab plane": "over 50"}, "hole_density_of_states_mass_mₑ": 3.0, "effective_density_of_valence_states_at_300_K_per_cm3": 1.3e+20, "valence_top_at": "zone-boundary point k = (0.5, 0.5, −0.5)", "distance_to_the_next_valence_band_of_its_spin_eV": 0.04, "distance_to_the_valence_top_of_the_other_spin_eV": 1.5}, "structure": {"cell": {"a": 8.092, "b": 4.67, "c": 8.847, "beta": 107.74}, "sites": [["Rb", "1a", 0, 0, 0], ["Rb", "1e", 0.5, 0.5, 0], ["La", "1f", 0, 0.5, 0.5], ["U", "1g", 0.5, 0, 0.5], ["Te", "2m", 0.2401, 0, 0.7097], ["Te", "2n", 0.2675, 0.5, 0.2919]], "relaxed_in": "r²SCAN+rVV10", "starting_structure": "a calculated one from the Alexandria database"}, "ground_state": {"method": "r²SCAN+rVV10", "program": "dft", "energy_above_hull_meV_per_atom": 0, "magnetic_order": "ferromagnetic", "kind_of_order_is_decided_in_this_method": false}, "notes_on_the_results": {"notes": ["Spin–orbit coupling, which is left out, takes much of r²SCAN+rVV10's gap, so the real masses may be far from these, and even several times lighter.", "Holes, whose edge lies at the zone-boundary point k = (0.5, 0.5, −0.5): 1.94 mₑ along b, 7.96 at 4° from a and 61 at 4° from the normal to the ab plane, with a harmonic mean of 4.56. Their density-of-states mass, that of one band with both spins which would hold as many carriers as all their valleys do, is 2.99 mₑ. At the edge's own wavevector, the next band of its spin lies 0.13 eV lower. Among the states within 0.1 eV of the edge, that vertical distance falls to about 0.04 eV. The other spin's edge lies about 1.50 eV lower.", "The gap of these bands, 0.37 eV, is well under HSE06's, 1.25, so their edges may be other states than the real ones, or have other shapes.", "The remaining notes are on the crystal's structure and ground state.", "The magnetic order is undecided, since the lowest states are too close to rank with confidence.", "The gap depends on the order: in r²SCAN+rVV10 and on the same k-points, another state, with opposed spins and no net moment, has a gap that is 0.09 eV wider.", "The magnetic order is in doubt, since the runs that ranked the orders may have filled the orbitals differently.", "In r²SCAN+rVV10, a gap as narrow as this crystal's is often half the real one, or less."]}, "run_times": {"this_property": ["r²SCAN+rVV10 single point with band energies, 6 runs (8 atoms, 128 k-points, spin-polarised): from 3.0 min (bands at 320 k-points) to 8.2 min (bands at 270 k-points) on 16 vCPUs, summing to 37 min.", "BoltzTraP2, band interpolation and Boltzmann transport (8 atoms, 7 bands, 811 irreducible k-points): 23 s on 4 vCPUs (Intel Xeon).", "Together these used 9.9 vCPU-hours."]}}